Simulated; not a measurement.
{"formula": "Sc4Rh3Pt", "space_group": "R-3m", "property": "optical response and colour of a metal", "method": {"name": "r²SCAN", "program": "dft", "known_error": "In our tests on 21 metals, its reflectance near 633 nm missed the measured one by 4 percentage points in the median, but by 19 to 28 in copper, TiN and AuAl₂, and in an earlier test by 38 in VN."}, "notes": ["The spectrum is that of independent particles, without local fields or spin–orbit coupling. The free electrons' damping isn't calculated, but taken as 0.1 eV. The transitions between bands are smeared by 0.1 eV, and their lifetimes, which would smooth peaks and dips, are left out.", "A reflectance is a flat surface's at normal incidence, and the colour is that of its mirror reflection in daylight. They and ε are means over polarisations. The film is free-standing and has that mean ε, and the sunlight is AM1.5G. The sphere is far smaller than the wavelength, and a value for a range is a mean over photon energy. The dip is the lowest clear local minimum from 390 to 750 nm, and its place is only rough.", "The lowest plasmon is taken as the first energy at which ε₁ rises through zero with an ε₂ under 2, or under 5 if that zero is sharp. The strongest peak of energy loss can lie far higher. Over 8 eV ε₁ often grazes zero, so the plasmon can be many eV wide, and another zero could have counted. Its energy hasn't been tested against measurement."], "values": {"unscreened_plasma_energy_of_free_electrons_eV": 5.37, "polarisation_of_plasmon_and_onset": "none, as they are those of the mean ε", "lowest_plasmon_eV": 11.07, "interband_onset_eV": null, "reflectance_percent": {"450 nm": 28, "550 nm": 43, "633 nm": 58, "650 nm": 59}, "permittivity_at_633_nm": {"ε1": -5.9, "ε2": 9.7}, "dip_in_reflectance": {"wavelength_nm": 420, "reflectance_percent": 27}, "interband_ε2": {"0.5 eV": 64, "0.75 eV": 25, "1 eV": 21, "1.25 eV": 15, "1.5 eV": 14, "2 eV": 8.8, "3 eV": 6.0, "5 eV": 13}, "plasmonic_quality_−ε1/ε2_at_633_nm": 0.61, "colour_CIELAB": {"L*": 72, "a*": 9, "b*": 20, "C*": 22}, "sunlight_absorbed_by_an_opaque_piece_percent": 41, "daylight_through_a_10_nm_film_percent": 49, "width_of_hyperbolic_range_eV": 0.0, "absorption_of_a_small_sphere_in_water_um2_per_um3": {"400 to 700 nm": 23, "700 to 1350 nm": 6.7}, "mean_interband_ε2_from_800_to_2500_nm": 24}, "structure": {"cell": {"a": 4.567, "c": 22.36}, "sites": [["Sc", "6c", 0, 0, 0.1239], ["Sc", "6c", 0, 0, 0.374], ["Rh", "3a", 0, 0, 0], ["Rh", "6c", 0, 0, 0.2503], ["Pt", "3b", 0, 0, 0.5]], "relaxed_in": "r²SCAN", "starting_structure": "a calculated one from the Alexandria database"}, "ground_state": {"method": "r²SCAN", "program": "dft", "energy_above_hull_meV_per_atom": 16, "magnetic_order": "none"}, "notes_on_the_results": {"notes": ["The mean ε₁ first rises through zero at 2.40 eV, but with an ε₂ of 6.0 that is too damped to count as a plasmon. The lowest zero that is sharp, or has little loss, is the plasmon at 11.07 eV.", "Up to 8 eV, the mean ε₂ of the transitions between bands has a local peak of 21 at 4.5 eV. It is already over 1 at 0.3 eV, the lowest energy that is looked at, so no onset is given. A clear window, in which it stays under 1 just above the plasmon, is looked for only where the plasmon lies under 5 eV.", "Between 0.5 and 5 eV, a small sphere of it in water absorbs with its most prominent peak at 2.30 eV, where its cross-section for each volume is 34 μm² per μm³ and ε is −1.3 + 6.5i. The sphere's plasmon needs ε₁ near −3.5 and a small ε₂."]}, "run_times": {"this_property": ["r²SCAN single point with independent-particle optics (8 atoms, 500 k-points, 139 bands, k·p interpolation between the k-points): 2.0 min on 4 vCPUs (AMD EPYC)."]}}